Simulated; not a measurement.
{"formula": "CaSb2F8", "space_group": "C2/m", "property": "one free layer's structure and bands, and the energy to peel it off the crystal", "method": {"name": "r²SCAN+rVV10, with HSE06 for the gap that is marked so", "program": "dft", "known_error": "In our tests its exfoliation energies lay within the wide scatter of measurements for three crystals and 35% under the one measurement for a fourth, the gaps of 11 monolayers were on average a fifth narrower than tunnelling spectra give on a substrate (which itself narrows them), and the ionisation energies of three dichalcogenides were within 0.15 eV of the usual values on a substrate, so that with the narrow gaps their affinities came out 0.4 to 0.6 eV too large, while wide-gap BN's ionisation energy was 1.5 eV too small. Those tests were all without HSE06."}, "notes": ["Energies are for each Å² that the layer has in the crystal.", "Here k is in the reciprocal vectors of the layer's cell.", "The layer's other figures leave out spin–orbit coupling.", "The shortest contact between the crystal's layers is F–F.", "The layer was relaxed with about 14 Å of vacuum between its images, keeping its symmetry, and wasn't tested for distortions or unstable vibrations.", "The space group and the ground state are the bulk crystal's, as are the sizes of the errors in the later notes, though their warnings about the method hold for the layer too.", "The remaining notes are on the crystal's structure and ground state.", "The gap of a halide in r²SCAN+rVV10 is typically 25 to 35% too narrow, by our tests."], "caution": "Some of these results are doubtful; see the notes after them.", "structure": {"free_layer": {"layer_group_in_its_standard_setting": "c2/m11", "cell": {"a": 5.508, "b": 5.508, "gamma": 95.89}, "columns": ["element", "x", "y", "height_Å"], "atoms": [["Ca", 0.0, 0.0, 0.0], ["Sb", 0.5792, 0.4208, -1.681], ["Sb", 0.4208, 0.5792, 1.681], ["F", 0.8203, 0.1797, -1.818], ["F", 0.3292, 0.1306, -1.249], ["F", 0.8694, 0.6708, -1.249], ["F", 0.3552, 0.6448, -0.273], ["F", 0.6448, 0.3552, 0.273], ["F", 0.1306, 0.3292, 1.249], ["F", 0.6708, 0.8694, 1.249], ["F", 0.1797, 0.8203, 1.818]], "relaxed_in": "r²SCAN+rVV10"}, "bulk_crystal": {"cell": {"a": 9.615, "b": 7.192, "c": 5.158, "beta": 106.9}, "sites": [["Ca", "2a", 0, 0, 0], ["Sb", "4i", 0.3389, 0, 0.6805], ["F", "4i", 0.1377, 0, 0.7041], ["F", "4i", 0.3891, 0, 0.0806], ["F", "8j", 0.1554, 0.2121, 0.2395]], "relaxed_in": "r²SCAN+rVV10", "starting_structure": "a calculated one from the Alexandria database"}}, "values": {"exfoliation_energy_meV_per_Å2": null, "exfoliation_energy_without_relaxing_the_layer_meV_per_Å2": 27.7, "layer_band_gap_eV": null, "layer_spacing_in_the_crystal_Å": 4.93, "shortest_contact_between_layers_Å": 2.83}, "ground_state": {"method": "r²SCAN+rVV10", "program": "dft", "energy_above_hull_meV_per_atom": 23, "magnetic_order": "none"}, "notes_on_the_results": {"notes": ["The state of the free layer is in doubt, since its cell was still changing at our limit on its steps. So the relaxed layer's figures are unreliable, and none is given as a value. Its structure is given as its runs left it.", "The layer's gap comes out indirect, with its valence top at k = (0.5, −0.5) and its conduction bottom at Γ, but by under 0.1 eV, too little for the method to settle.", "In HSE06, by the DFT code, at the same positions and without spin–orbit coupling, the layer's gap is 6.37 eV, direct or nearly so. The crystal's gap in HSE06 is 5.82 eV.", "In the DFT code's r²SCAN+rVV10, the layer's gap is 5.59 eV with spin–orbit coupling and 5.64 eV without."]}, "run_times": {"this_property": ["r²SCAN+rVV10 single point, 9 runs (11 atoms): from 5 s to 14 s (both of those: 96 k-points) on 4 vCPUs, summing to 91 s.", "r²SCAN+rVV10 relaxation in a fixed cell, 3 runs (11 atoms, 16 k-points, cell with vacuum): from 10 s (7 steps) to 35 s (6 steps) on 4 vCPUs, summing to 66 s.", "r²SCAN+rVV10 relaxation in a fixed cell, 2 runs (11 atoms, 16 k-points, cell with vacuum, 6 steps): 3 s each on one H100 GPU.", "r²SCAN+rVV10 relaxation in a fixed cell, 6 runs (11 atoms, 16 k-points, cell with vacuum): from 8 s to 11 s (both of those: 6 steps) on 16 vCPUs (AMD EPYC), summing to 53 s.", "r²SCAN+rVV10 single point with band energies, 2 runs (11 atoms, 16 k-points, bands at 49 k-points, cell with vacuum): 11 s each on 16 vCPUs (AMD EPYC).", "r²SCAN+rVV10 single point with band energies, 2 runs (11 atoms, 16 k-points, bands at 14 k-points, cell with vacuum): 13 to 14 s each on 4 vCPUs (AMD EPYC).", "HSE06 single point with band energies, 2 runs (11 atoms): 15 s (36 k-points, bands at 3 k-points) and 20 s (15 k-points, bands at 2 k-points) on 16 vCPUs (AMD EPYC).", "r²SCAN+rVV10+SOC single point with band energies (11 atoms, 15 k-points, bands at 10 k-points): 12 s on 16 vCPUs (AMD EPYC).", "Together these used 45 vCPU-minutes and 7 s of an H100."]}}